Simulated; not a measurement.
{"formula": "Cu2GeSe3", "space_group": "Cc", "property": "point defect", "of": {"defect": "Ge vacancy"}, "method": {"name": "HSE06 supercell at one k-point, with the atoms held where r²SCAN left them after a search in PBEsol, and corrected for its size", "program": "VASP 6.6.1, with our DFT code for the band gap and the permittivities, and pydefect 0.10.1 for the correction", "known_error": "This sort of defect wasn't checked systematically, but donors' levels deeper than 0.1 eV were 0.3 eV from measured ones on average, and anion vacancies' 0.5 eV; those tests had no host whose gap r²SCAN closes."}, "notes": ["Charges from +2 to −4 were calculated, in a supercell of 48 atoms whose images lie 10.4 Å apart. There, at one mean-value k-point, away from Γ, VASP relaxed 42 defect structures with PBEsol, and then, with r²SCAN, the best at each charge that the defect held. A relaxation stops, often at its first step in the second functional, once it is predicted to gain under 4 meV more in the first or 8 meV in the second, and that gain is counted. One that runs out of steps may have up to 50 meV left. The size correction (after Kumagai and Oba) uses a static permittivity of 14.4 to 19.3 by axis, from our DFT code's perturbation theory with r²SCAN. That functional gives this crystal a direct gap of only 0.12 eV, so the permittivity is a rough one, from a coarse k-mesh that avoids the points of high symmetry.", "At a charge of −2 or above, the vacancy's holes can bond the anions around it in many ways. So further starting structures brought those anions together, or moved one towards the empty site. The most promising new structures, if any, were also relaxed in r²SCAN, and count where it finds them clearly lower. A still lower one isn't ruled out.", "Each charge's spin was chosen at a k-point that splits degenerate levels, and in PBEsol unless another came close there, so a higher one may be the true one.", "The remaining notes are on the crystal's structure and ground state.", "r²SCAN puts Cu's and Ag's filled d levels too high, so such a compound's gap is typically 0.6 to 1.1 eV too narrow, and can close."], "caution": "Some of these results are doubtful; see the notes after them.", "structure": {"cell": {"a": 6.784, "b": 11.822, "c": 6.826, "beta": 109.16}, "sites": [["Cu", "4a", 0, 0.0842, 0], ["Cu", "4a", 0.0117, 0.2521, 0.5025], ["Ge", "4a", 0.0228, 0.4129, 0.0196], ["Se", "4a", 0.3798, 0.0847, 0.1314], ["Se", "4a", 0.3851, 0.2498, 0.6321], ["Se", "4a", 0.3931, 0.4151, 0.1281]], "relaxed_in": "r²SCAN", "starting_structure": "a measured one from the Crystallography Open Database"}, "values": {"host_band_gap_eV": 0.46, "stable_charges": null, "transition_levels": [{"charges": "0/-1", "above_valence_band_eV": null, "below_conduction_band_eV": null}, {"charges": "-1/-2", "above_valence_band_eV": null, "below_conduction_band_eV": null}]}, "ground_state": {"method": "r²SCAN", "program": "our DFT code", "energy_above_hull_meV_per_atom": 12, "magnetic_order": "none"}, "notes_on_the_results": {"notes": ["VASP then ran HSE06 on three of the defect's structures and on the perfect cell, with the atoms held. Those are the states that were stable in r²SCAN or might become so, and the hybrid hasn't tested any other charge. The valence-band top is the perfect cell's highest level, moved by r²SCAN's step from its k-point to the true top, and the gap of 0.5 eV is HSE06's by our DFT code.", "As the Fermi level rises through the gap, the defect's charge seems to go from 0 to −1, then −2. (0/−1) isn't settled: at a charge of 0, a further hole may well be held like the one before it, but this method can't show by how much. (−1/−2) isn't settled: at a charge of −1, a further hole may well be held like the one before it, but this method can't show by how much. It isn't known whether the defect can turn positive.", "Counting from the valence-band top, the study from r²SCAN's energies, in the same gap, has (0/−1) not settled; (−1/−2) not settled. Not all of that study's levels are settled.", "At a charge of −2, with two unpaired electrons and 35% of the atoms' spin on two Se, its 4 nearest Se (at first 2.37 to 2.51 Å away) move about 0.15 Å inwards.", "These further numbers aren't settled. By HSE06's own states, at −1, −2 and −3, (−1/−2) lies 0.17 eV inside the valence band.", "The study in r²SCAN has these doubts, which the hybrid hasn't tested. With the Fermi level at the conduction-band bottom, Cu on Ge's site and a distant vacancy of Cu together cost 1.2 eV less, so there this vacancy may turn into such a pair."]}, "run_times": {"this_property": ["Our DFT code, r²SCAN single point (12 atoms, 36 k-points): 11 s on 4 vCPUs (Intel Xeon 6975P-C).", "Our DFT code, HSE06 single point with band energies, 2 runs (12 atoms, 4×4×4 k-mesh): 3.0 min (bands at 4 k-points) and 3.8 min (bands at 5 k-points) on 16 vCPUs (AMD EPYC).", "Our DFT code, HSE06 single point (12 atoms, 4×4×4 k-mesh): 2.2 min on 16 vCPUs (AMD EPYC).", "Our DFT code, r²SCAN single point with band energies (12 atoms, 80 k-points, bands at 4 k-points): 23 s on 4 vCPUs (AMD EPYC).", "Our DFT code, r²SCAN DFPT permittivity and Born charges with their ground state (12 atoms, 36 k-points): 4.6 min on 16 vCPUs (AMD EPYC).", "Our DFT code, r²SCAN DFPT Γ-point phonons with their ground state (12 atoms, 36 k-points): 34 min on 16 vCPUs (AMD EPYC).", "pydefect, finite-size charge corrections, 42 runs: 2 to 3 s each on 4 vCPUs, summing to 95 s.", "Its runs, timed or not, include those on the perfect crystal, and the semilocal search for the defect's structures."]}}